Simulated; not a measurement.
{"formula": "LiHfO(PO4)", "space_group": "C2/c", "property": "band gap", "method": {"name": "HSE06, without phonons or spin–orbit coupling, but for the values that name the coupling", "program": "dft"}, "notes": ["HSE06's band edges were sought on its k-mesh, at points where the ground state's bands lie at or near their edges, and where its own levels pointed to a narrower gap. So a place that symmetry doesn't fix is usually taken from those bands, and is only rough.", "The change that spin–orbit coupling makes to the gap is from HSE06 made self-consistent with it.", "Coordinates of k are in the reciprocal axes of the conventional cell."], "values": {"band_gap_eV": 6.78, "gap_type": "indirect, but nearly direct", "valence_top_at": "near k = (0.5, 0, 0)", "conduction_bottom_at": "Γ", "least_direct_gap_eV": 6.8, "least_direct_gap_at": "Γ", "band_gap_with_spin_orbit_eV": 6.75, "least_direct_gap_with_spin_orbit_eV": 6.78}, "structure": {"cell": {"a": 7.548, "b": 7.986, "c": 7.51, "beta": 118.8}, "sites": [["Li", "4e", 0, 0.3186, 0.25], ["Hf", "4a", 0, 0, 0], ["P", "4e", 0, 0.6392, 0.25], ["O", "4e", 0, 0.0879, 0.25], ["O", "8f", 0.018, 0.2511, 0.5917], ["O", "8f", 0.1813, 0.4811, 0.8527]], "relaxed_in": "r²SCAN", "starting_structure": "a calculated one from the Alexandria database"}, "ground_state": {"method": "r²SCAN", "program": "dft", "energy_above_hull_meV_per_atom": 38, "band_gap_eV": 5.54, "band_gap_with_spin_orbit_eV": 5.5, "magnetic_order": "none"}, "notes_on_the_results": {"on_the_method": {"known_error": "In our tests on 19 crystals other than halides to which it gave over 6 eV, HSE06 missed the measured gap, mostly an edge of absorption, by 0.65 eV on average, and was usually too narrow."}}, "run_times": {"this_property": ["HSE06 single point with band energies, 2 runs (16 atoms): 11 s (3×3×3 k-mesh, bands at 1 k-point) and 21 s (30 k-points, bands at 6 k-points) on 16 vCPUs (Intel Xeon).", "HSE06+SOC single point with band energies (16 atoms, 3×3×3 k-mesh, bands at 1 k-point): 74 s on 16 vCPUs (Intel Xeon).", "Together these used 28 vCPU-minutes."]}}